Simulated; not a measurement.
{"formula": "Sr2CoF6", "space_group": "P2_1/c", "property": "orbital make-up of the electronic states", "method": {"name": "r²SCAN+U (U = 2.3 eV on Co), with Löwdin's projections of the states", "program": "our DFT code", "known_error": "In our tests on eleven compounds of Cr to Ni, VASP's U, which acts on other orbitals than our DFT code's, gave the d states 1 to 9 points more of the valence edge, in one made the lowest empty state another band's, and moved the d states' centre up by up to 0.4 eV and the anion's p down by up to 0.6 in the five where those were compared, while another choice of orbitals often changes a share by 10 to 60% of itself."}, "notes": ["Our DFT code projects the states on free atoms' orbitals, made orthogonal by Löwdin's method, and our own script averages over energy, so counts and shares are approximate.", "A shell's centre is the mean energy of the middle 80% of its filled states, over all its element's atoms, and its marks are the means around their 10% and 90% points. Its count includes its share of the bonds, so a formally empty shell has one too.", "What a shell has below the lowest energy that is counted, as in the 2s bands of N, O and F, is left out, so its count can be short.", "Energies are from the valence-band top, and states are counted down to −12 eV. A shell may have gaps between its marks, so its centre is a mean and needn't be a level. Weight in a distant band can pull a mark far out, and the centre too.", "The U lowers the filled states of the shell that it acts on and raises the empty ones, so these figures depend on its size.", "The shares of the highest filled and the lowest empty state are means over any states that are degenerate with them. Those within 0.3 eV can differ, since a flatter band nearby can outweigh that state.", "The rest of the states lies in shells that aren't named, such as most elements' outer s, or in no orbital, as between the atoms. Most metals' empty p shells aren't projected on, so their neighbours' counts and shares take in part of that weight.", "The empty d shell of Sr is projected on for the shares, and not for the counts.", "The d shell of Sr is wide enough to take in part of the neighbours' states, so its weight in the filled states can be too high.", "The remaining notes are on the crystal's structure and ground state.", "In our tests on five chlorides and bromides, the gap in r²SCAN with a U was up to 1.5 eV too narrow. We have tested no fluoride, whose gap may be several eV too narrow.", "r²SCAN+U can choose the wrong magnetic order, or give one to a crystal that really has none."], "caution": "The crystal's structure or ground state is in some doubt; see the notes after the results.", "values": {"filled_shells": {"Co 3d": {"electrons_per_atom": 7.2, "centre_eV": -2.2, "lower_mark_eV": -5.2, "upper_mark_eV": -0.1}, "F 2p": {"electrons_per_atom": 5.8, "centre_eV": -3.52, "lower_mark_eV": -4.8, "upper_mark_eV": -2.4}}, "shares_within_0.3_eV_of_the_valence_band_top_percent": {"Co 3d": 85, "F 2p": 14}, "shares_within_0.3_eV_of_the_conduction_band_bottom_percent": {"Co 3d": 95, "F 2p": 4, "the rest": 1}, "shares_of_the_highest_filled_state_percent": {"Co 3d": 84, "F 2p": 15}, "shares_of_the_lowest_empty_state_percent": {"Co 3d": 95, "F 2p": 3, "Sr 4d": 1, "the rest": 1}, "other_spins_edge_below_the_valence_band_top_eV": 0.59, "other_spins_edge_above_the_conduction_band_bottom_eV": 1.24, "top_and_bottom_have_opposite_spins": false}, "structure": {"cell": {"a": 5.308, "b": 6.546, "c": 8.975, "beta": 121.91}, "sites": [["Sr", "4e", 0.2831, 0.1047, 0.7388], ["Co", "2a", 0, 0, 0], ["F", "4e", 0.1348, 0.0434, 0.251], ["F", "4e", 0.1964, 0.7148, 0.0627], ["F", "4e", 0.372, 0.1499, 0.0513]], "relaxed_in": "r²SCAN+U (U = 2.3 eV on Co)", "starting_structure": "a calculated one from the Alexandria database"}, "ground_state": {"method": "r²SCAN+U", "program": "our DFT code", "energy_above_hull_meV_per_atom": 54, "magnetic_order": "ferromagnetic", "kind_of_order_is_decided_in_this_method": false}, "notes_on_the_results": {"notes": ["The remaining notes are on the crystal's structure and ground state.", "The magnetic order is undecided, since the lowest states are too close to rank with confidence.", "The electrons with a U may settle in several states, and this is the lowest that a search found in this cell."]}, "run_times": {"this_property": ["Our DFT code, r²SCAN+U single point with density of states, 2 runs (18 atoms, 80 k-points, 792-point k-mesh for the density of states, spin-polarised): 81 s to 1.8 min each on 16 vCPUs (AMD EPYC).", "Of these, the runs added for the analysis of the shells (methods run: r²SCAN+U) used 22 vCPU-minutes.", "Of these, the runs added for the analysis of the band edges (methods run: r²SCAN+U) used 28 vCPU-minutes.", "A calculation may also rest on runs that weren't added for it."]}}